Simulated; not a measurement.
{"formula": "Zr9Mo4O3", "space_group": "P6_3/mmc", "property": "lattice thermal conductivity", "of": {"temperature_K": 300}, "method": {"name": "the phonons' Boltzmann equation with three-phonon, four-phonon and isotope scattering but none by electrons, and wave-like tunnelling between branches, on forces from r²SCAN", "program": "The DFT code, phono3py 4.13 and FourPhonon 1.3, with our own scripts for the force constants", "known_error": "In our test on six metals, against the lattice's part in published calculations that have the electrons' scattering, three came within 15% and three were about 2 to 4 times too high, and four carbides and nitrides that we checked for their high values were 4 to 9 times too high."}, "notes": ["The crystal is taken as perfectly ordered, and any mixing of its elements on one kind of site, as in a solid solution, would usually lower the conductivity, and greatly if their masses differ widely.", "The conductivity is a mean over directions, for the perfect lattice as it is at 0 K, whether or not that survives to this temperature.", "The force constants were fitted to the forces in 44 randomly displaced supercells, without the long-range forces of Born charges, which need a gap.", "In r²SCAN the crystal has no gap, or one of under 0.1 eV. Heat that electrons carry, which is most of a good metal's, is left out, and so is their scattering of phonons. In our test, InAs, InSb and black phosphorus, whose calculated gaps are under 0.1 eV, came within 13% of their measured conductivities. Cu, TiC and θ-TaN came within 15% of the lattice's part in published calculations that have that scattering, but W was 4 times as high. Al was about 2 to 3.5 times as high as published even without it. TiN, HfN, TaC and NbC, which were checked for their high values, were 4 to 9 times as high as published lattice parts.", "The strongest bonds set the cubic forces' share, which says little of a loosely held atom.", "The carriers' medians are weighted by the heat that each mode carries, and that of the free path needn't be the product of the other two. These medians follow whichever modes still carry the heat, so more scattering can raise them.", "Branches are counted from the lowest at each wavevector.", "The phonons' mesh has 175 wavevectors, and a listed mode's share of the heat is that of all its equivalent wavevectors together. The modes nearest Γ also stand for the longer waves that the mesh misses, so their shares, and those of the lowest frequencies, depend on the mesh.", "Tunnelling between branches is in the conductivity, and is left out of the shares of the heat and of the medians.", "The grains' walls are taken to scatter every phonon. The values by axis within one grain have the bulk crystal's tunnelling.", "An element's sites are numbered in the order in which the structure lists them.", "The heat capacity and the diffusivity too are the vibrations' alone.", "The supercells' electrons are smeared by 0.2 eV, which weakens any anomaly that comes from the Fermi surface.", "Wavevectors q are in the reciprocal axes of the conventional cell."], "caution": "Some of these results are doubtful; see the notes after them.", "values": {"conductivity_W_per_m_K": 9.8, "conductivity_by_axis_W_per_m_K": {"a": 8.8, "b": 8.8, "c": 12}, "isotopically_pure_conductivity_W_per_m_K": 10, "conductivity_in_100_nm_grains_W_per_m_K": 5.5, "conductivity_by_axis_within_one_100_nm_grain_W_per_m_K": {"a": 4.9, "b": 4.9, "c": 6.8}, "frequency_below_which_heat_is_carried_in_100_nm_grains_cm-1": {"50%": 81, "90%": 151}, "percent_of_heat_by_the_lowest_three_branches_in_100_nm_grains": 49, "lattice_thermal_diffusivity_mm2_per_s": 4.5, "isochoric_heat_capacity_MJ_per_m3_K": 2.18, "heat_carriers": {"median_free_path_nm": 68, "median_speed_km_per_s": 2.9, "median_lifetime_ps": 21, "percent_of_heat_capacity_that_carries_half_the_heat": 1.1}, "frequency_below_which_heat_is_carried_cm-1": {"50%": 60, "90%": 126}, "percent_of_heat_by_frequency_cm-1": {"0 to 40": 18, "40 to 60": 25, "60 to 80": 19, "80 to 100": 19, "100 to 120": 8, "120 to 140": 4, "140 to 160": 3, "over 160": 5}, "percent_of_heat_by_branch": {"1": 19, "2": 18, "3": 28, "4": 4, "5": 6, "6": 3, "7 to 96": 21}, "modes_that_carry_the_most_heat": [{"branch": 3, "at": "q = (1/5, 0, 1/7)", "equivalent_wavevectors": 12, "frequency_cm-1": 60, "speed_km_per_s": 5.4, "lifetime_ps": 36, "percent_of_heat": 9.4}, {"branch": 3, "at": "q = (1/5, 0, 0)", "equivalent_wavevectors": 6, "frequency_cm-1": 51, "speed_km_per_s": 5.6, "lifetime_ps": 42, "percent_of_heat": 7.2}, {"branch": 3, "at": "q = (0, 0, 1/7)", "equivalent_wavevectors": 2, "frequency_cm-1": 35, "speed_km_per_s": 6.0, "lifetime_ps": 93, "percent_of_heat": 3.7}, {"branch": 1, "at": "q = (1/5, 0, 0)", "equivalent_wavevectors": 6, "frequency_cm-1": 26, "speed_km_per_s": 2.9, "lifetime_ps": 72, "percent_of_heat": 3.4}, {"branch": 3, "at": "q = (1/5, 0, 2/7)", "equivalent_wavevectors": 12, "frequency_cm-1": 81, "speed_km_per_s": 4.9, "lifetime_ps": 21, "percent_of_heat": 3.4}, {"branch": 2, "at": "q = (1/5, 0, 1/7)", "equivalent_wavevectors": 12, "frequency_cm-1": 33, "speed_km_per_s": 3.1, "lifetime_ps": 37, "percent_of_heat": 3.3}, {"branch": 1, "at": "q = (1/5, 0, 2/7)", "equivalent_wavevectors": 12, "frequency_cm-1": 43, "speed_km_per_s": 2.9, "lifetime_ps": 33, "percent_of_heat": 2.0}, {"branch": 2, "at": "q = (1/5, 0, 2/7)", "equivalent_wavevectors": 12, "frequency_cm-1": 45, "speed_km_per_s": 3.0, "lifetime_ps": 29, "percent_of_heat": 1.9}], "heat_capacity_weighted_anharmonic_linewidth_percent_of_frequency": 0.62, "cubic_forces_at_classical_thermal_displacements_percent_of_harmonic": 12, "four_phonon_percent_of_heat_carrying_phonons_scattering": 2, "tunnelling_percent_of_conductivity": 4}, "structure": {"cell": {"a": 8.654, "c": 8.493}, "sites": [["Zr", "6h", 0.4539, 0.9078, 0.25], ["Zr", "12k", 0.2052, 0.4104, 0.562], ["Mo", "2a", 0, 0, 0], ["Mo", "6h", 0.1077, 0.2154, 0.25], ["O", "6g", 0.5, 0, 0]], "relaxed_in": "r²SCAN", "starting_structure": "a calculated one from the Materials Cloud three-dimensional crystals database, as copied in the data set Massive Atomic Diversity"}, "ground_state": {"method": "r²SCAN", "program": "dft", "energy_above_hull_meV_per_atom": 0, "magnetic_order": "none"}, "notes_on_the_results": {"notes": ["Its phonons live so long that scattering by electrons, which is left out, may well dominate. So the conductivity may be several times too high, and fall too fast with temperature.", "The conductivity would be 2% higher without four-phonon scattering, and unchanged in the relaxation-time approximation.", "Our own correction for the longest sound waves, which phono3py's mesh samples poorly, gives 13% of the conductivity.", "Tunnelling isn't calculated again for the mean values without four-phonon scattering, with one isotope of each element and in grains, but is held at 0.36 W/(m K).", "By the fitted force constants, the lowest optical mode at Γ is 94 cm⁻¹, moving the atoms mostly perpendicular to c, with 86% of its kinetic energy on Zr (85% on Zr2) and 12% on Mo (11% on Mo1); and the lowest mode of the waves that double the cell, at A, is 57 cm⁻¹, moving the atoms mostly perpendicular to c, with 66% of its kinetic energy on Zr (51% on Zr2 and 15% on Zr1) and 31% on Mo (21% on Mo2).", "A separate calculation of its harmonic spectrum, by frozen waves, found no imaginary mode at its own wavevectors."]}, "run_times": {"this_property": ["Drawing of randomly displaced supercells: 2 s on 4 vCPUs (AMD EPYC).", "r²SCAN single point, 48 runs: from 46 s (96 atoms, 12 k-points) to 6.1 min (160 atoms, 12 k-points) on 16 vCPUs, summing to 1.9 h.", "phono3py and FourPhonon, phonon Boltzmann transport with three-phonon scattering and randomly sampled four-phonon processes, after a fit of force constants to given forces (32 atoms, 175 three-phonon q-points): 2.9 min on 16 vCPUs (Intel Xeon).", "Together these used 31 vCPU-hours."]}}